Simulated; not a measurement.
{"series": "On ZnF₂(110), a compound of Si hands one Cl to one Zn atom, and leaves with one of the surface's halogen atoms", "what_changes": "the ligands that stay", "about": "These values are gathered from the members' own records, and the series may have further members that aren't given here. A pair of members is compared in the methods that have both. The methods disagree on it if two put it in opposite orders, each by more than any stated margin, and it's otherwise too close to tell if one is within that margin. Signs are counted likewise. A percentage is null where the mean size is within the margin. Agreement between methods doesn't show that they're right.", "quantities": [{"quantity": "the barrier from the lowest earlier minimum on the surface to the saddle, in eV", "methods_and_checks": ["A model of a step in thermal atomic layer etching. Materials and reagents are varied systematically, so this pair needn't be a known or workable etch. A star marks what is bound to the surface. Each gas is the one written molecule, though some would condense or form dimers, as those of Al and Ga do strongly. Plane-wave PAW DFT on slabs in the DFT code, with no zero-point terms. A learned potential proposed the structures, r²SCAN+rVV10 converged them, and any other method is a single point on those. This sort missed our check against the temperatures at which chlorosilanes begin to exchange Cl for F on fluoride powders, which tests only an order. Over 14 cases, the path's highest point over the free reagent in r²SCAN+rVV10 put 16 of 22 like pairs (73%) in the measured order, where the mark was 75% and chance gives 50%. No other reagent or sort of surface was tested. Si(CH₃)₄, which doesn't react, lay above SiCl₄ on 5 of the 5 fluorides that have both values, where the mark was 5 of 6. No single step's measured barrier was found. RPBE has no dispersion term, so can put a state that dispersion binds, as it does a large adsorbed molecule, far too high. The methods' agreement is therefore also counted without it. A search with twice the effort and another seed led DFT to a highest saddle or a product over 0.1 eV lower in 8 of 28 repeated cases (by up to 1.19 eV), and to another sort of outcome in 3. On bare oxides alone, it found a lower one in 4 of 7. "], "members": [{"member": "SiCl(CH₃)₃", "note": "F* + SiCl(CH₃)₃ → Cl* + SiF(CH₃)₃. Si goes to a bridging F that isn't bonded to that Zn atom.", "r²SCAN+rVV10": 0.93, "HSE06-D3(BJ)": 0.92, "rev-vdW-DF2": 0.86, "RPBE": 0.87, "ωB97M-V": 0.89}, {"member": "SiCl₂(CH₃)₂", "note": "F* + SiCl₂(CH₃)₂ → Cl* + SiFCl(CH₃)₂. Si goes to a bridging F that isn't bonded to that Zn atom.", "r²SCAN+rVV10": 0.89, "HSE06-D3(BJ)": 0.87, "rev-vdW-DF2": 0.81, "RPBE": 0.86, "ωB97M-V": 0.83}, {"member": "SiCl₃(CH₃)", "note": "F* + SiCl₃(CH₃) → Cl* + SiFCl₂(CH₃). Si goes to a bridging F that isn't bonded to that Zn atom.", "r²SCAN+rVV10": 0.8, "HSE06-D3(BJ)": 0.78, "rev-vdW-DF2": 0.73, "RPBE": 0.78, "ωB97M-V": 0.74}, {"member": "SiCl₄", "note": "F* + SiCl₄ → Cl* + SiFCl₃. Si goes to a bridging F that isn't bonded to that Zn atom.", "r²SCAN+rVV10": 0.66, "HSE06-D3(BJ)": 0.65, "rev-vdW-DF2": 0.61, "RPBE": 0.67, "ωB97M-V": 0.6}, {"member": "SiHCl(CH₃)₂", "note": "F* + SiHCl(CH₃)₂ → Cl* + SiHF(CH₃)₂. Si goes to a bridging F that isn't bonded to that Zn atom.", "r²SCAN+rVV10": 0.9, "HSE06-D3(BJ)": 0.87, "rev-vdW-DF2": 0.87, "RPBE": 0.84, "ωB97M-V": 0.83}], "agreement": {"margin": 0.03, "all methods but RPBE": {"on_each_member's_sign": {"agree": 5, "disagree": 0}, "on_each_pair's_order": {"agree": 8, "disagree": 0, "too_close_to_tell": 2}}, "all methods": {"on_each_member's_sign": {"agree": 5, "disagree": 0}, "on_each_pair's_order": {"agree": 7, "disagree": 0, "too_close_to_tell": 3}}, "HSE06-D3(BJ) against r²SCAN+rVV10": {"on_each_member's_sign": {"agree": 5, "disagree": 0}, "on_each_pair's_order": {"agree": 8, "disagree": 0, "too_close_to_tell": 2}, "mean_difference": -0.018, "mean_absolute_difference_as_percent_of_the_mean_size": 2.2, "mean_absolute_difference_in_changes_between_members_as_percent_of_their_mean_size": 7.8}, "rev-vdW-DF2 against r²SCAN+rVV10": {"on_each_member's_sign": {"agree": 5, "disagree": 0}, "on_each_pair's_order": {"agree": 8, "disagree": 0, "too_close_to_tell": 2}, "mean_difference": -0.06, "mean_absolute_difference_as_percent_of_the_mean_size": 7.2, "mean_absolute_difference_in_changes_between_members_as_percent_of_their_mean_size": 18.7}, "ωB97M-V against r²SCAN+rVV10": {"on_each_member's_sign": {"agree": 5, "disagree": 0}, "on_each_pair's_order": {"agree": 8, "disagree": 0, "too_close_to_tell": 2}, "mean_difference": -0.058, "mean_absolute_difference_as_percent_of_the_mean_size": 6.9, "mean_absolute_difference_in_changes_between_members_as_percent_of_their_mean_size": 9.4}, "RPBE against r²SCAN+rVV10": {"on_each_member's_sign": {"agree": 5, "disagree": 0}, "on_each_pair's_order": {"agree": 7, "disagree": 0, "too_close_to_tell": 3}, "mean_difference": -0.032, "mean_absolute_difference_as_percent_of_the_mean_size": 4.3, "mean_absolute_difference_in_changes_between_members_as_percent_of_their_mean_size": 28.1}}}, {"quantity": "the largest rise on the whole way from the reactants to the products, any desorption included, in eV", "methods_and_checks": ["A model of a step in thermal atomic layer etching. Materials and reagents are varied systematically, so this pair needn't be a known or workable etch. A star marks what is bound to the surface. Each gas is the one written molecule, though some would condense or form dimers, as those of Al and Ga do strongly. Plane-wave PAW DFT on slabs in the DFT code, with no zero-point terms. A learned potential proposed the structures, r²SCAN+rVV10 converged them, and any other method is a single point on those. This sort missed our check against the temperatures at which chlorosilanes begin to exchange Cl for F on fluoride powders, which tests only an order. Over 14 cases, the path's highest point over the free reagent in r²SCAN+rVV10 put 16 of 22 like pairs (73%) in the measured order, where the mark was 75% and chance gives 50%. No other reagent or sort of surface was tested. Si(CH₃)₄, which doesn't react, lay above SiCl₄ on 5 of the 5 fluorides that have both values, where the mark was 5 of 6. No single step's measured barrier was found. RPBE has no dispersion term, so can put a state that dispersion binds, as it does a large adsorbed molecule, far too high. The methods' agreement is therefore also counted without it. A search with twice the effort and another seed led DFT to a highest saddle or a product over 0.1 eV lower in 8 of 28 repeated cases (by up to 1.19 eV), and to another sort of outcome in 3. On bare oxides alone, it found a lower one in 4 of 7. "], "members": [{"member": "SiCl(CH₃)₃", "note": "F* + SiCl(CH₃)₃ → Cl* + SiF(CH₃)₃. Si goes to a bridging F that isn't bonded to that Zn atom. In r²SCAN+rVV10 it is the leaving molecule's desorption (with any later settling of the surface), after the exchange, from the most strongly bound state that a separate search found, into which no path was calculated. Along the path alone it's 0.93 eV.", "r²SCAN+rVV10": 1.22, "HSE06-D3(BJ)": 1.11, "rev-vdW-DF2": 0.95, "RPBE": 1.01, "ωB97M-V": 1.17}, {"member": "SiCl₂(CH₃)₂", "note": "F* + SiCl₂(CH₃)₂ → Cl* + SiFCl(CH₃)₂. Si goes to a bridging F that isn't bonded to that Zn atom. In r²SCAN+rVV10 it is the leaving molecule's desorption (with any later settling of the surface), after the exchange, from the most strongly bound state that a separate search found, into which no path was calculated. Along the path alone it's 0.89 eV.", "r²SCAN+rVV10": 1.27, "HSE06-D3(BJ)": 1.19, "rev-vdW-DF2": 0.92, "RPBE": 0.99, "ωB97M-V": 1.16}, {"member": "SiCl₃(CH₃)", "note": "F* + SiCl₃(CH₃) → Cl* + SiFCl₂(CH₃). Si goes to a bridging F that isn't bonded to that Zn atom. In r²SCAN+rVV10 it is the leaving molecule's desorption (with any later settling of the surface), after the exchange, from the most strongly bound state that a separate search found, into which no path was calculated. Along the path alone it's 0.80 eV.", "r²SCAN+rVV10": 1.1, "HSE06-D3(BJ)": 1.04, "rev-vdW-DF2": 0.79, "RPBE": 1.0, "ωB97M-V": 1.0}, {"member": "SiCl₄", "note": "F* + SiCl₄ → Cl* + SiFCl₃. Si goes to a bridging F that isn't bonded to that Zn atom. In r²SCAN+rVV10 it is the leaving molecule's desorption (with any later settling of the surface), after the exchange, from the most strongly bound state that a separate search found, into which no path was calculated. Along the path alone it's 0.66 eV.", "r²SCAN+rVV10": 0.89, "HSE06-D3(BJ)": 0.85, "rev-vdW-DF2": 0.61, "RPBE": 1.04, "ωB97M-V": 0.79}, {"member": "SiHCl(CH₃)₂", "note": "F* + SiHCl(CH₃)₂ → Cl* + SiHF(CH₃)₂. Si goes to a bridging F that isn't bonded to that Zn atom. In r²SCAN+rVV10 it is the leaving molecule's desorption (with any later settling of the surface), after the exchange, from the most strongly bound state that a separate search found, into which no path was calculated. Along the path alone it's 0.90 eV.", "r²SCAN+rVV10": 1.21, "HSE06-D3(BJ)": 1.06, "rev-vdW-DF2": 0.95, "RPBE": 0.84, "ωB97M-V": 1.1}], "agreement": {"margin": 0.03, "all methods but RPBE": {"on_each_member's_sign": {"agree": 5, "disagree": 0}, "on_each_pair's_order": {"agree": 6, "disagree": 0, "too_close_to_tell": 4}}, "all methods": {"on_each_member's_sign": {"agree": 5, "disagree": 0}, "on_each_pair's_order": {"agree": 0, "disagree": 4, "too_close_to_tell": 6}}, "HSE06-D3(BJ) against r²SCAN+rVV10": {"on_each_member's_sign": {"agree": 5, "disagree": 0}, "on_each_pair's_order": {"agree": 8, "disagree": 0, "too_close_to_tell": 2}, "mean_difference": -0.088, "mean_absolute_difference_as_percent_of_the_mean_size": 7.7, "mean_absolute_difference_in_changes_between_members_as_percent_of_their_mean_size": 30.7}, "rev-vdW-DF2 against r²SCAN+rVV10": {"on_each_member's_sign": {"agree": 5, "disagree": 0}, "on_each_pair's_order": {"agree": 7, "disagree": 0, "too_close_to_tell": 3}, "mean_difference": -0.294, "mean_absolute_difference_as_percent_of_the_mean_size": 25.8, "mean_absolute_difference_in_changes_between_members_as_percent_of_their_mean_size": 25.0}, "ωB97M-V against r²SCAN+rVV10": {"on_each_member's_sign": {"agree": 5, "disagree": 0}, "on_each_pair's_order": {"agree": 8, "disagree": 0, "too_close_to_tell": 2}, "mean_difference": -0.094, "mean_absolute_difference_as_percent_of_the_mean_size": 8.3, "mean_absolute_difference_in_changes_between_members_as_percent_of_their_mean_size": 14.8}, "RPBE against r²SCAN+rVV10": {"on_each_member's_sign": {"agree": 5, "disagree": 0}, "on_each_pair's_order": {"agree": 1, "disagree": 4, "too_close_to_tell": 5}, "mean_difference": -0.162, "mean_absolute_difference_as_percent_of_the_mean_size": 19.5, "mean_absolute_difference_in_changes_between_members_as_percent_of_their_mean_size": 138.6}}}, {"quantity": "the saddle's energy from the gas, in eV", "methods_and_checks": ["A model of a step in thermal atomic layer etching. Materials and reagents are varied systematically, so this pair needn't be a known or workable etch. A star marks what is bound to the surface. Each gas is the one written molecule, though some would condense or form dimers, as those of Al and Ga do strongly. Plane-wave PAW DFT on slabs in the DFT code, with no zero-point terms. A learned potential proposed the structures, r²SCAN+rVV10 converged them, and any other method is a single point on those. This sort missed our check against the temperatures at which chlorosilanes begin to exchange Cl for F on fluoride powders, which tests only an order. Over 14 cases, the path's highest point over the free reagent in r²SCAN+rVV10 put 16 of 22 like pairs (73%) in the measured order, where the mark was 75% and chance gives 50%. No other reagent or sort of surface was tested. Si(CH₃)₄, which doesn't react, lay above SiCl₄ on 5 of the 5 fluorides that have both values, where the mark was 5 of 6. No single step's measured barrier was found. RPBE has no dispersion term, so can put a state that dispersion binds, as it does a large adsorbed molecule, far too high. The methods' agreement is therefore also counted without it. A search with twice the effort and another seed led DFT to a highest saddle or a product over 0.1 eV lower in 8 of 28 repeated cases (by up to 1.19 eV), and to another sort of outcome in 3. On bare oxides alone, it found a lower one in 4 of 7. "], "members": [{"member": "SiCl(CH₃)₃", "note": "F* + SiCl(CH₃)₃ → Cl* + SiF(CH₃)₃. Si goes to a bridging F that isn't bonded to that Zn atom.", "r²SCAN+rVV10": -0.2, "HSE06-D3(BJ)": -0.11, "rev-vdW-DF2": -0.03, "RPBE": 1.01, "ωB97M-V": -0.16}, {"member": "SiCl₂(CH₃)₂", "note": "F* + SiCl₂(CH₃)₂ → Cl* + SiFCl(CH₃)₂. Si goes to a bridging F that isn't bonded to that Zn atom.", "r²SCAN+rVV10": -0.26, "HSE06-D3(BJ)": -0.18, "rev-vdW-DF2": -0.1, "RPBE": 0.99, "ωB97M-V": -0.23}, {"member": "SiCl₃(CH₃)", "note": "F* + SiCl₃(CH₃) → Cl* + SiFCl₂(CH₃). Si goes to a bridging F that isn't bonded to that Zn atom.", "r²SCAN+rVV10": -0.24, "HSE06-D3(BJ)": -0.16, "rev-vdW-DF2": -0.07, "RPBE": 1.0, "ωB97M-V": -0.21}, {"member": "SiCl₄", "note": "F* + SiCl₄ → Cl* + SiFCl₃. Si goes to a bridging F that isn't bonded to that Zn atom.", "r²SCAN+rVV10": -0.17, "HSE06-D3(BJ)": -0.11, "rev-vdW-DF2": 0.0, "RPBE": 1.04, "ωB97M-V": -0.16}, {"member": "SiHCl(CH₃)₂", "note": "F* + SiHCl(CH₃)₂ → Cl* + SiHF(CH₃)₂. Si goes to a bridging F that isn't bonded to that Zn atom.", "r²SCAN+rVV10": -0.26, "HSE06-D3(BJ)": -0.19, "rev-vdW-DF2": -0.09, "RPBE": 0.81, "ωB97M-V": -0.21}], "agreement": {"margin": 0.03, "all methods but RPBE": {"on_each_member's_sign": {"agree": 3, "disagree": 0, "too_close_to_tell": 2}, "on_each_pair's_order": {"agree": 6, "disagree": 0, "too_close_to_tell": 4}}, "all methods": {"on_each_member's_sign": {"agree": 0, "disagree": 5}, "on_each_pair's_order": {"agree": 4, "disagree": 0, "too_close_to_tell": 6}}, "HSE06-D3(BJ) against r²SCAN+rVV10": {"on_each_member's_sign": {"agree": 5, "disagree": 0}, "on_each_pair's_order": {"agree": 6, "disagree": 0, "too_close_to_tell": 4}, "mean_difference": 0.076, "mean_absolute_difference_as_percent_of_the_mean_size": 33.6, "mean_absolute_difference_in_changes_between_members_as_percent_of_their_mean_size": 29.2}, "rev-vdW-DF2 against r²SCAN+rVV10": {"on_each_member's_sign": {"agree": 3, "disagree": 0, "too_close_to_tell": 2}, "on_each_pair's_order": {"agree": 6, "disagree": 0, "too_close_to_tell": 4}, "mean_difference": 0.168, "mean_absolute_difference_as_percent_of_the_mean_size": 74.3, "mean_absolute_difference_in_changes_between_members_as_percent_of_their_mean_size": 8.3}, "ωB97M-V against r²SCAN+rVV10": {"on_each_member's_sign": {"agree": 5, "disagree": 0}, "on_each_pair's_order": {"agree": 6, "disagree": 0, "too_close_to_tell": 4}, "mean_difference": 0.032, "mean_absolute_difference_as_percent_of_the_mean_size": 14.2, "mean_absolute_difference_in_changes_between_members_as_percent_of_their_mean_size": 37.5}, "RPBE against r²SCAN+rVV10": {"on_each_member's_sign": {"agree": 0, "disagree": 5}, "on_each_pair's_order": {"agree": 4, "disagree": 0, "too_close_to_tell": 6}, "mean_difference": 1.2, "mean_absolute_difference_as_percent_of_the_mean_size": 529.2, "mean_absolute_difference_in_changes_between_members_as_percent_of_their_mean_size": 162.5}}}, {"quantity": "the adsorption energy, in eV", "methods_and_checks": ["A model of a step in thermal atomic layer etching. Materials and reagents are varied systematically, so this pair needn't be a known or workable etch. A star marks what is bound to the surface. Each gas is the one written molecule, though some would condense or form dimers, as those of Al and Ga do strongly. Plane-wave PAW DFT on slabs in the DFT code, with no zero-point terms. A learned potential proposed the structures, r²SCAN+rVV10 converged them, and any other method is a single point on those. This sort missed our check against the temperatures at which chlorosilanes begin to exchange Cl for F on fluoride powders, which tests only an order. Over 14 cases, the path's highest point over the free reagent in r²SCAN+rVV10 put 16 of 22 like pairs (73%) in the measured order, where the mark was 75% and chance gives 50%. No other reagent or sort of surface was tested. Si(CH₃)₄, which doesn't react, lay above SiCl₄ on 5 of the 5 fluorides that have both values, where the mark was 5 of 6. No single step's measured barrier was found. RPBE has no dispersion term, so can put a state that dispersion binds, as it does a large adsorbed molecule, far too high. The methods' agreement is therefore also counted without it. A search with twice the effort and another seed led DFT to a highest saddle or a product over 0.1 eV lower in 8 of 28 repeated cases (by up to 1.19 eV), and to another sort of outcome in 3. On bare oxides alone, it found a lower one in 4 of 7. "], "members": [{"member": "SiCl(CH₃)₃", "note": "F* + SiCl(CH₃)₃ → Cl* + SiF(CH₃)₃.", "r²SCAN+rVV10": -1.13, "HSE06-D3(BJ)": -1.03, "rev-vdW-DF2": -0.89, "RPBE": 0.14, "ωB97M-V": -1.05}, {"member": "SiCl₂(CH₃)₂", "note": "F* + SiCl₂(CH₃)₂ → Cl* + SiFCl(CH₃)₂.", "r²SCAN+rVV10": -1.15, "HSE06-D3(BJ)": -1.05, "rev-vdW-DF2": -0.91, "RPBE": 0.13, "ωB97M-V": -1.06}, {"member": "SiCl₃(CH₃)", "note": "F* + SiCl₃(CH₃) → Cl* + SiFCl₂(CH₃).", "r²SCAN+rVV10": -1.04, "HSE06-D3(BJ)": -0.94, "rev-vdW-DF2": -0.8, "RPBE": 0.22, "ωB97M-V": -0.95}, {"member": "SiCl₄", "note": "F* + SiCl₄ → Cl* + SiFCl₃.", "r²SCAN+rVV10": -0.83, "HSE06-D3(BJ)": -0.76, "rev-vdW-DF2": -0.61, "RPBE": 0.37, "ωB97M-V": -0.76}, {"member": "SiHCl(CH₃)₂", "note": "F* + SiHCl(CH₃)₂ → Cl* + SiHF(CH₃)₂.", "r²SCAN+rVV10": -1.16, "HSE06-D3(BJ)": -1.06, "rev-vdW-DF2": -0.95, "RPBE": -0.03, "ωB97M-V": -1.04}], "agreement": {"margin": 0.03, "all methods but RPBE": {"on_each_member's_sign": {"agree": 5, "disagree": 0}, "on_each_pair's_order": {"agree": 7, "disagree": 0, "too_close_to_tell": 3}}, "all methods": {"on_each_member's_sign": {"agree": 0, "disagree": 4, "too_close_to_tell": 1}, "on_each_pair's_order": {"agree": 7, "disagree": 0, "too_close_to_tell": 3}}, "HSE06-D3(BJ) against r²SCAN+rVV10": {"on_each_member's_sign": {"agree": 5, "disagree": 0}, "on_each_pair's_order": {"agree": 7, "disagree": 0, "too_close_to_tell": 3}, "mean_difference": 0.094, "mean_absolute_difference_as_percent_of_the_mean_size": 8.9, "mean_absolute_difference_in_changes_between_members_as_percent_of_their_mean_size": 7.8}, "rev-vdW-DF2 against r²SCAN+rVV10": {"on_each_member's_sign": {"agree": 5, "disagree": 0}, "on_each_pair's_order": {"agree": 7, "disagree": 0, "too_close_to_tell": 3}, "mean_difference": 0.23, "mean_absolute_difference_as_percent_of_the_mean_size": 21.7, "mean_absolute_difference_in_changes_between_members_as_percent_of_their_mean_size": 10.4}, "ωB97M-V against r²SCAN+rVV10": {"on_each_member's_sign": {"agree": 5, "disagree": 0}, "on_each_pair's_order": {"agree": 7, "disagree": 0, "too_close_to_tell": 3}, "mean_difference": 0.09, "mean_absolute_difference_as_percent_of_the_mean_size": 8.5, "mean_absolute_difference_in_changes_between_members_as_percent_of_their_mean_size": 14.3}, "RPBE against r²SCAN+rVV10": {"on_each_member's_sign": {"agree": 0, "disagree": 4, "too_close_to_tell": 1}, "on_each_pair's_order": {"agree": 7, "disagree": 0, "too_close_to_tell": 3}, "mean_difference": 1.23, "mean_absolute_difference_as_percent_of_the_mean_size": 115.6, "mean_absolute_difference_in_changes_between_members_as_percent_of_their_mean_size": 48.1}}}, {"quantity": "the reaction energy, in eV", "methods_and_checks": ["A model of a step in thermal atomic layer etching. Materials and reagents are varied systematically, so this pair needn't be a known or workable etch. A star marks what is bound to the surface. Each gas is the one written molecule, though some would condense or form dimers, as those of Al and Ga do strongly. Plane-wave PAW DFT on slabs in the DFT code, with no zero-point terms. A learned potential proposed the structures, r²SCAN+rVV10 converged them, and any other method is a single point on those. This sort missed our check against the temperatures at which chlorosilanes begin to exchange Cl for F on fluoride powders, which tests only an order. Over 14 cases, the path's highest point over the free reagent in r²SCAN+rVV10 put 16 of 22 like pairs (73%) in the measured order, where the mark was 75% and chance gives 50%. No other reagent or sort of surface was tested. Si(CH₃)₄, which doesn't react, lay above SiCl₄ on 5 of the 5 fluorides that have both values, where the mark was 5 of 6. No single step's measured barrier was found. RPBE has no dispersion term, so can put a state that dispersion binds, as it does a large adsorbed molecule, far too high. The methods' agreement is therefore also counted without it. A search with twice the effort and another seed led DFT to a highest saddle or a product over 0.1 eV lower in 8 of 28 repeated cases (by up to 1.19 eV), and to another sort of outcome in 3. On bare oxides alone, it found a lower one in 4 of 7. "], "members": [{"member": "SiCl(CH₃)₃", "note": "F* + SiCl(CH₃)₃ → Cl* + SiF(CH₃)₃. The surface after is in the lowest form that was found with the ligand on that atom, and not the path's own.", "r²SCAN+rVV10": -0.65, "rev-vdW-DF2": -0.65, "RPBE": -0.43, "HSE06-D3(BJ)": -0.6, "ωB97M-V": -0.67}, {"member": "SiCl₂(CH₃)₂", "note": "F* + SiCl₂(CH₃)₂ → Cl* + SiFCl(CH₃)₂.", "r²SCAN+rVV10": -0.73, "HSE06-D3(BJ)": -0.67, "rev-vdW-DF2": -0.71, "RPBE": -0.49, "ωB97M-V": -0.75}, {"member": "SiCl₃(CH₃)", "note": "F* + SiCl₃(CH₃) → Cl* + SiFCl₂(CH₃).", "r²SCAN+rVV10": -0.78, "HSE06-D3(BJ)": -0.72, "rev-vdW-DF2": -0.76, "RPBE": -0.53, "ωB97M-V": -0.79}, {"member": "SiCl₄", "note": "F* + SiCl₄ → Cl* + SiFCl₃.", "r²SCAN+rVV10": -0.8, "HSE06-D3(BJ)": -0.73, "rev-vdW-DF2": -0.77, "RPBE": -0.54, "ωB97M-V": -0.81}, {"member": "SiHCl(CH₃)₂", "note": "F* + SiHCl(CH₃)₂ → Cl* + SiHF(CH₃)₂. The surface after is in the lowest form that was found with the ligand on that atom, and not the path's own.", "r²SCAN+rVV10": -0.65, "rev-vdW-DF2": -0.65, "RPBE": -0.42, "HSE06-D3(BJ)": -0.6, "ωB97M-V": -0.67}], "agreement": {"margin": 0.03, "all methods but RPBE": {"on_each_member's_sign": {"agree": 5, "disagree": 0}, "on_each_pair's_order": {"agree": 8, "disagree": 0, "too_close_to_tell": 2}}, "all methods": {"on_each_member's_sign": {"agree": 5, "disagree": 0}, "on_each_pair's_order": {"agree": 8, "disagree": 0, "too_close_to_tell": 2}}, "rev-vdW-DF2 against r²SCAN+rVV10": {"on_each_member's_sign": {"agree": 5, "disagree": 0}, "on_each_pair's_order": {"agree": 8, "disagree": 0, "too_close_to_tell": 2}, "mean_difference": 0.014, "mean_absolute_difference_as_percent_of_the_mean_size": 1.9, "mean_absolute_difference_in_changes_between_members_as_percent_of_their_mean_size": 18.6}, "HSE06-D3(BJ) against r²SCAN+rVV10": {"on_each_member's_sign": {"agree": 5, "disagree": 0}, "on_each_pair's_order": {"agree": 8, "disagree": 0, "too_close_to_tell": 2}, "mean_difference": 0.058, "mean_absolute_difference_as_percent_of_the_mean_size": 8.0, "mean_absolute_difference_in_changes_between_members_as_percent_of_their_mean_size": 11.6}, "ωB97M-V against r²SCAN+rVV10": {"on_each_member's_sign": {"agree": 5, "disagree": 0}, "on_each_pair's_order": {"agree": 8, "disagree": 0, "too_close_to_tell": 2}, "mean_difference": -0.016, "mean_absolute_difference_as_percent_of_the_mean_size": 2.2, "mean_absolute_difference_in_changes_between_members_as_percent_of_their_mean_size": 7.0}, "RPBE against r²SCAN+rVV10": {"on_each_member's_sign": {"agree": 5, "disagree": 0}, "on_each_pair's_order": {"agree": 8, "disagree": 0, "too_close_to_tell": 2}, "mean_difference": 0.24, "mean_absolute_difference_as_percent_of_the_mean_size": 33.2, "mean_absolute_difference_in_changes_between_members_as_percent_of_their_mean_size": 23.3}}}]}